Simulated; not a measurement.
{"material": "amorphous Ca₀.₇La₀.₃O₁.₁₅ on GaN", "family": "amorphous insulators on GaN and silicon carbide", "design": {"channel": "GaN", "host": "Ca", "guest": "La", "share": 0.3, "nitrogen": 0}, "what": "one periodic stack of partly crystallised Ca₀.₇La₀.₃O₁.₁₅ and GaN(0001), with two interfaces", "formula": "Ca37Ga120La16H18N120O70", "method": "Quenched from the melt with the learned potential PET-MAD, and partly relaxed in r²SCAN with the channel's inner planes held. The barriers use this stack's line-up, HSE06 edges for the channel, and dielectric-dependent PBE0 edges for the vibrating glass. The channel is two mirrored halves, whose backs are capped with hydrogen and face each other across a gap.", "check_against_measurements": {"summary": "Barriers for holes were compared with 18 photoemission values from three groups, mostly of simple oxides on GaN. A change of insulator within one group's values was 0.63 eV off, against 1.03 eV for predicting no change, but among the metal oxides alone it was hardly better than predicting no change. Barriers for electrons failed the same check (1.6 eV off, no better than no change), and oxynitrides, the interface's own dipole and the other properties are unchecked.", "properties": {"barrier for holes": {"bar": "missed, with an error in a change of 0.63 eV, where 0.5 was allowed and predicting no change gives 1.03", "least_change_taken_as_resolved": "0.65 eV"}}, "failed": {"barrier for electrons": "an error in a change of 1.63 eV, against a bar of 0.50 and 1.60 for predicting no change"}}, "known_limit": "Against 12 measured cases on GaN and SiC, ten of this method's conduction edges were within about 0.8 eV, as often high as low. MgO's was about 3 eV too low, and that of an oxide of Al and Ti 1.5 eV too high. So a change in the barrier for electrons between insulators was no better than predicting none.", "caveats": ["By our own rule, a cell is partly crystallised if its cations' strongest Bragg peak is over half a perfect crystal's. Glassy ones have 0.15 to 0.4 of it, and some lie between.", "The hybrid's gaps of these glasses can miss those of real films by about 2 eV either way. Silica's is 9.9 eV against a measured 8.9 (Afanas'ev and Stesmans, 2000), and MgO's barriers on GaN are 2.3 eV for holes and 0.1 for electrons, against a measured 1.2 and 2.8 (Supardan and colleagues, 2019)."], "quench_ps": 13.8, "partly_crystallised": true, "strongest_bragg_peak_of_the_cations": 0.697, "barriers_ev": {"electrons": 0.815, "holes": 0.772}, "r2scan_gap_at_one_k_point_ev": 1.851, "largest_force_left_ev_angstrom": 0.063, "structure_from_learned_potential": {"lattice_angstrom": [[9.567, 5.524, 0.0], [-9.567, 5.524, 0.0], [0.0, 0.0, 51.116]], "sites_fractional": [["Ga", 0.9889, 0.4881, 0.5494], ["Ga", 0.174, 0.8477, 0.5508], ["Ga", 0.994, 0.9989, 0.5508], ["Ga", 0.1813, 0.3356, 0.5501], ["Ga", 0.3218, 0.6676, 0.5513], ["Ga", 0.3347, 0.1663, 0.5415], ["Ga", 0.5064, 0.5174, 0.5511], ["Ga", 0.6652, 0.83, 0.5395], ["Ga", 0.5137, 0.0043, 0.5506], ["Ga", 0.6591, 0.3378, 0.5503], ["Ga", 0.8486, 0.6712, 0.5503], ["Ga", 0.8393, 0.174, 0.5497], ["N", 0.157, 0.669, 0.5378], ["N", 0.3472, 0.0046, 0.5356], ["N", 0.1638, 0.1617, 0.5363], ["N", 0.3371, 0.5092, 0.5372], ["N", 0.4952, 0.8298, 0.5364], ["N", 0.4957, 0.343, 0.5363], ["N", 0.6784, 0.669, 0.5355], ["N", 0.8314, 0.0021, 0.5355], ["N", 0.6716, 0.1754, 0.5373], ["N", 0.8274, 0.4979, 0.5361], ["N", 0.006, 0.8414, 0.5366], ["N", 0.011, 0.3317, 0.5364], ["Ga", 0.1645, 0.6666, 0.4992], ["Ga", 0.3345, 0.9981, 0.4974], ["Ga", 0.1641, 0.1662, 0.4976], ["Ga", 0.3338, 0.5015, 0.4989], ["Ga", 0.4961, 0.8325, 0.4975], ["Ga", 0.5019, 0.3366, 0.4977], ["Ga", 0.6684, 0.6639, 0.4973], ["Ga", 0.8358, 0.0029, 0.4972], ["Ga", 0.6675, 0.1682, 0.4989], ["Ga", 0.8328, 0.4997, 0.4984], ["Ga", 0.0007, 0.8342, 0.4987], ["Ga", 0.0018, 0.3335, 0.4985], ["N", 0.0, 0.5, 0.4856], ["N", 0.1667, 0.8333, 0.4856], ["N", 0.0, 0.0, 0.4856], ["N", 0.1667, 0.3333, 0.4856], ["N", 0.3333, 0.6667, 0.4856], ["N", 0.3333, 0.1667, 0.4856], ["N", 0.5, 0.5, 0.4856], ["N", 0.6667, 0.8333, 0.4856], ["N", 0.5, 0.0, 0.4856], ["N", 0.6667, 0.3333, 0.4856], ["N", 0.8333, 0.6667, 0.4856], ["N", 0.8333, 0.1667, 0.4856], ["Ga", 0.0, 0.5, 0.4473], ["Ga", 0.1667, 0.8333, 0.4473], ["Ga", 0.0, 0.0, 0.4473], ["Ga", 0.1667, 0.3333, 0.4473], ["Ga", 0.3333, 0.6667, 0.4473], ["Ga", 0.3333, 0.1667, 0.4473], ["Ga", 0.5, 0.5, 0.4473], ["Ga", 0.6667, 0.8333, 0.4473], ["Ga", 0.5, 0.0, 0.4473], ["Ga", 0.6667, 0.3333, 0.4473], ["Ga", 0.8333, 0.6667, 0.4473], ["Ga", 0.8333, 0.1667, 0.4473], ["N", 0.1667, 0.6667, 0.4348], ["N", 0.3333, 1.0, 0.4348], ["N", 0.1667, 0.1667, 0.4348], ["N", 0.3333, 0.5, 0.4348], ["N", 0.5, 0.8333, 0.4348], ["N", 0.5, 0.3333, 0.4348], ["N", 0.6667, 0.6667, 0.4348], ["N", 0.8333, 1.0, 0.4348], ["N", 0.6667, 0.1667, 0.4348], ["N", 0.8333, 0.5, 0.4348], ["N", 0.0, 0.8333, 0.4348], ["N", 1.0, 0.3333, 0.4348], ["Ga", 0.1667, 0.6667, 0.3965], ["Ga", 0.3333, 1.0, 0.3965], ["Ga", 0.1667, 0.1667, 0.3965], ["Ga", 0.3333, 0.5, 0.3965], ["Ga", 0.5, 0.8333, 0.3965], ["Ga", 0.5, 0.3333, 0.3965], ["Ga", 0.6667, 0.6667, 0.3965], ["Ga", 0.8333, 1.0, 0.3965], ["Ga", 0.6667, 0.1667, 0.3965], ["Ga", 0.8333, 0.5, 0.3965], ["Ga", 0.0, 0.8333, 0.3965], ["Ga", 1.0, 0.3333, 0.3965], ["N", 0.0, 0.5, 0.3839], ["N", 0.1667, 0.8333, 0.3839], ["N", 0.0, 0.0, 0.3839], ["N", 0.1667, 0.3333, 0.3839], ["N", 0.3333, 0.6667, 0.3839], ["N", 0.3333, 0.1667, 0.3839], ["N", 0.5, 0.5, 0.3839], ["N", 0.6667, 0.8333, 0.3839], ["N", 0.5, 0.0, 0.3839], ["N", 0.6667, 0.3333, 0.3839], ["N", 0.8333, 0.6667, 0.3839], ["N", 0.8333, 0.1667, 0.3839], ["Ga", 0.0, 0.5, 0.3457], ["Ga", 0.1667, 0.8333, 0.3457], ["Ga", 0.0, 0.0, 0.3457], ["Ga", 0.1667, 0.3333, 0.3457], ["Ga", 0.3333, 0.6667, 0.3457], ["Ga", 0.3333, 0.1667, 0.3457], ["Ga", 0.5, 0.5, 0.3457], ["Ga", 0.6667, 0.8333, 0.3457], ["Ga", 0.5, 0.0, 0.3457], ["Ga", 0.6667, 0.3333, 0.3457], ["Ga", 0.8333, 0.6667, 0.3457], ["Ga", 0.8333, 0.1667, 0.3457], ["N", 0.1667, 0.6667, 0.3331], ["N", 0.3333, 1.0, 0.3331], ["N", 0.1667, 0.1667, 0.3331], ["N", 0.3333, 0.5, 0.3331], ["N", 0.5, 0.8333, 0.3331], ["N", 0.5, 0.3333, 0.3331], ["N", 0.6667, 0.6667, 0.3331], ["N", 0.8333, 1.0, 0.3331], ["N", 0.6667, 0.1667, 0.3331], ["N", 0.8333, 0.5, 0.3331], ["N", 0.0, 0.8333, 0.3331], ["N", 1.0, 0.3333, 0.3331], ["H", 0.3333, 1.0, 0.3132], ["H", 0.1667, 0.1667, 0.3132], ["H", 0.3333, 0.5, 0.3132], ["H", 0.5, 0.8333, 0.3132], ["H", 0.6667, 0.6667, 0.3132], ["H", 0.6667, 0.1667, 0.3132], ["H", 0.8333, 0.5, 0.3132], ["H", 0.0, 0.8333, 0.3132], ["H", 1.0, 0.3333, 0.3132], ["Ga", 0.0159, 0.4905, 0.0002], ["Ga", 0.1699, 0.832, 0.998], ["Ga", 0.0008, 0.9999, 0.0057], ["Ga", 0.1625, 0.3468, 0.0004], ["Ga", 0.3301, 0.6608, 0.0042], ["Ga", 0.3343, 0.1609, 0.9977], ["Ga", 0.5021, 0.4962, 0.999], ["Ga", 0.6708, 0.8236, 0.9979], ["Ga", 0.5005, 0.9983, 0.997], ["Ga", 0.6695, 0.3312, 0.008], ["Ga", 0.8393, 0.6577, 0.9979], ["Ga", 0.8329, 0.1662, 0.9987], ["N", 0.1668, 0.6656, 0.0135], ["N", 0.335, 0.9967, 0.0121], ["N", 0.1686, 0.1735, 0.0104], ["N", 0.3375, 0.4982, 0.0133], ["N", 0.5025, 0.8293, 0.0106], ["N", 0.4995, 0.3289, 0.0127], ["N", 0.6721, 0.6593, 0.012], ["N", 0.831, 0.9972, 0.012], ["N", 0.6654, 0.1609, 0.0129], ["N", 0.8444, 0.4945, 0.0125], ["N", 0.0012, 0.8313, 0.0116], ["N", 0.9922, 0.3208, 0.0153], ["Ga", 0.1661, 0.667, 0.0514], ["Ga", 0.334, 0.9994, 0.0499], ["Ga", 0.1687, 0.1693, 0.0506], ["Ga", 0.3342, 0.4994, 0.0515], ["Ga", 0.5014, 0.8342, 0.0501], ["Ga", 0.4978, 0.3328, 0.0513], ["Ga", 0.6676, 0.6659, 0.05], ["Ga", 0.8316, 0.9999, 0.0509], ["Ga", 0.6665, 0.1636, 0.0514], ["Ga", 0.8368, 0.5016, 0.0513], ["Ga", 0.0003, 0.8313, 0.0508], ["Ga", 0.9985, 0.3317, 0.052], ["N", 0.0, 0.5, 0.0633], ["N", 0.1667, 0.8333, 0.0633], ["N", 0.0, 0.0, 0.0633], ["N", 0.1667, 0.3333, 0.0633], ["N", 0.3333, 0.6667, 0.0633], ["N", 0.3333, 0.1667, 0.0633], ["N", 0.5, 0.5, 0.0633], ["N", 0.6667, 0.8333, 0.0633], ["N", 0.5, 0.0, 0.0633], ["N", 0.6667, 0.3333, 0.0633], ["N", 0.8333, 0.6667, 0.0633], ["N", 0.8333, 0.1667, 0.0633], ["Ga", 0.0, 0.5, 0.1016], ["Ga", 0.1667, 0.8333, 0.1016], ["Ga", 0.0, 0.0, 0.1016], ["Ga", 0.1667, 0.3333, 0.1016], ["Ga", 0.3333, 0.6667, 0.1016], ["Ga", 0.3333, 0.1667, 0.1016], ["Ga", 0.5, 0.5, 0.1016], ["Ga", 0.6667, 0.8333, 0.1016], ["Ga", 0.5, 0.0, 0.1016], ["Ga", 0.6667, 0.3333, 0.1016], ["Ga", 0.8333, 0.6667, 0.1016], ["Ga", 0.8333, 0.1667, 0.1016], ["N", 0.1667, 0.6667, 0.1141], ["N", 0.3333, 1.0, 0.1141], ["N", 0.1667, 0.1667, 0.1141], ["N", 0.3333, 0.5, 0.1141], ["N", 0.5, 0.8333, 0.1141], ["N", 0.5, 0.3333, 0.1141], ["N", 0.6667, 0.6667, 0.1141], ["N", 0.8333, 1.0, 0.1141], ["N", 0.6667, 0.1667, 0.1141], ["N", 0.8333, 0.5, 0.1141], ["N", 0.0, 0.8333, 0.1141], ["N", 1.0, 0.3333, 0.1141], ["Ga", 0.1667, 0.6667, 0.1524], ["Ga", 0.3333, 1.0, 0.1524], ["Ga", 0.1667, 0.1667, 0.1524], ["Ga", 0.3333, 0.5, 0.1524], ["Ga", 0.5, 0.8333, 0.1524], ["Ga", 0.5, 0.3333, 0.1524], ["Ga", 0.6667, 0.6667, 0.1524], ["Ga", 0.8333, 1.0, 0.1524], ["Ga", 0.6667, 0.1667, 0.1524], ["Ga", 0.8333, 0.5, 0.1524], ["Ga", 0.0, 0.8333, 0.1524], ["Ga", 1.0, 0.3333, 0.1524], ["N", 0.0, 0.5, 0.1649], ["N", 0.1667, 0.8333, 0.1649], ["N", 0.0, 0.0, 0.1649], ["N", 0.1667, 0.3333, 0.1649], ["N", 0.3333, 0.6667, 0.1649], ["N", 0.3333, 0.1667, 0.1649], ["N", 0.5, 0.5, 0.1649], ["N", 0.6667, 0.8333, 0.1649], ["N", 0.5, 0.0, 0.1649], ["N", 0.6667, 0.3333, 0.1649], ["N", 0.8333, 0.6667, 0.1649], ["N", 0.8333, 0.1667, 0.1649], ["Ga", 0.0, 0.5, 0.2032], ["Ga", 0.1667, 0.8333, 0.2032], ["Ga", 0.0, 0.0, 0.2032], ["Ga", 0.1667, 0.3333, 0.2032], ["Ga", 0.3333, 0.6667, 0.2032], ["Ga", 0.3333, 0.1667, 0.2032], ["Ga", 0.5, 0.5, 0.2032], ["Ga", 0.6667, 0.8333, 0.2032], ["Ga", 0.5, 0.0, 0.2032], ["Ga", 0.6667, 0.3333, 0.2032], ["Ga", 0.8333, 0.6667, 0.2032], ["Ga", 0.8333, 0.1667, 0.2032], ["N", 0.1667, 0.6667, 0.2158], ["N", 0.3333, 1.0, 0.2158], ["N", 0.1667, 0.1667, 0.2158], ["N", 0.3333, 0.5, 0.2158], ["N", 0.5, 0.8333, 0.2158], ["N", 0.5, 0.3333, 0.2158], ["N", 0.6667, 0.6667, 0.2158], ["N", 0.8333, 1.0, 0.2158], ["N", 0.6667, 0.1667, 0.2158], ["N", 0.8333, 0.5, 0.2158], ["N", 0.0, 0.8333, 0.2158], ["N", 1.0, 0.3333, 0.2158], ["H", 0.3333, 1.0, 0.2357], ["H", 0.1667, 0.1667, 0.2357], ["H", 0.3333, 0.5, 0.2357], ["H", 0.5, 0.8333, 0.2357], ["H", 0.6667, 0.6667, 0.2357], ["H", 0.6667, 0.1667, 0.2357], ["H", 0.8333, 0.5, 0.2357], ["H", 0.0, 0.8333, 0.2357], ["H", 1.0, 0.3333, 0.2357], ["O", 0.5955, 0.3229, 0.585], ["La", 0.1514, 0.799, 0.7205], ["O", 0.4734, 0.4325, 0.6376], ["Ca", 0.9239, 0.6595, 0.6617], ["O", 0.5868, 0.7061, 0.9039], ["O", 0.7497, 0.3771, 0.7976], ["Ca", 0.0295, 0.8708, 0.6085], ["Ca", 0.6879, 0.2641, 0.9398], ["O", 0.1421, 0.7728, 0.6377], ["Ca", 0.376, 0.2266, 0.6083], ["La", 0.58, 0.6604, 0.6619], ["O", 0.9432, 0.4548, 0.8541], ["Ca", 0.497, 0.2077, 0.8851], ["Ca", 0.8023, 0.1063, 0.7137], ["O", 0.5315, 0.0205, 0.9621], ["La", 0.9403, 0.0103, 0.664], ["O", 0.335, 0.2868, 0.852], ["Ca", 0.3326, 0.9715, 0.9379], ["La", 0.8981, 0.9824, 0.8267], ["Ca", 0.7202, 0.2398, 0.6047], ["O", 0.8312, 0.1395, 0.5847], ["La", 0.8811, 0.3019, 0.8206], ["O", 0.3666, 0.8979, 0.6895], ["Ca", 0.583, 0.0056, 0.6614], ["O", 0.7266, 0.0533, 0.801], ["Ca", 0.0342, 0.3217, 0.9356], ["O", 0.8842, 0.3762, 0.9148], ["O", 0.9951, 0.9325, 0.8604], ["O", 0.5465, 0.592, 0.5844], ["La", 0.8065, 0.1788, 0.8822], ["O", 0.9255, 0.4116, 0.5817], ["Ca", 0.9108, 0.5715, 0.7776], ["La", 0.8093, 0.4395, 0.7166], ["Ca", 0.1496, 0.4461, 0.7106], ["O", 0.6028, 0.0838, 0.9076], ["O", 0.8972, 0.7065, 0.9052], ["O", 0.6975, 0.8891, 0.6892], ["O", 0.551, 0.9886, 0.5851], ["O", 0.2254, 0.3483, 0.9108], ["O", 0.1286, 0.691, 0.7935], ["La", 0.4686, 0.4403, 0.7499], ["O", 0.2347, 0.3242, 0.5845], ["O", 0.6358, 0.1877, 0.8509], ["O", 0.9113, 0.6675, 0.7392], ["O", 0.0173, 0.23, 0.6876], ["Ca", 0.8078, 0.499, 0.8842], ["Ca", 0.4584, 0.116, 0.7165], ["Ca", 0.2184, 0.2885, 0.8158], ["O", 0.0241, 0.5459, 0.6879], ["La", 0.68, 0.6252, 0.9373], ["O", 0.2455, 0.0019, 0.7424], ["Ca", 0.4732, 0.7909, 0.7159], ["O", 0.9981, 0.193, 0.8446], ["Ca", 0.9251, 0.3405, 0.6598], ["O", 0.131, 0.4607, 0.9741], ["O", 0.5887, 0.6974, 0.7441], ["O", 0.8827, 0.9907, 0.7414], ["O", 0.6272, 0.4668, 0.8591], ["O", 0.2801, 0.0845, 0.9013], ["O", 0.8052, 0.7913, 0.6371], ["O", 0.4587, 0.085, 0.8032], ["Ca", 0.2268, 0.9378, 0.8016], ["Ca", 0.694, 0.5358, 0.6069], ["O", 0.4292, 0.3985, 0.7918], ["O", 0.2367, 0.776, 0.9077], ["Ca", 0.8104, 0.853, 0.8884], ["O", 0.8068, 0.4435, 0.6368], ["O", 0.0141, 0.867, 0.6884], ["O", 0.7126, 0.9528, 0.8573], ["O", 0.596, 0.3205, 0.7409], ["Ca", 0.2472, 0.6625, 0.6615], ["La", 0.8034, 0.7762, 0.7193], ["Ca", 0.0353, 0.2246, 0.607], ["O", 0.8969, 0.0772, 0.9085], ["Ca", 0.4356, 0.7848, 0.8945], ["O", 0.6032, 0.0168, 0.7393], ["O", 0.1231, 0.4305, 0.81], ["O", 0.2172, 0.9278, 0.5838], ["La", 0.1861, 0.5339, 0.7696], ["O", 0.8074, 0.0943, 0.6375], ["O", 0.7003, 0.8202, 0.9632], ["Ca", 0.5876, 0.3231, 0.6617], ["O", 0.1329, 0.4501, 0.6341], ["O", 0.8434, 0.1938, 0.9634], ["La", 0.1427, 0.172, 0.8818], ["O", 0.1712, 0.8076, 0.9637], ["O", 0.8906, 0.6739, 0.5853], ["Ca", 0.6192, 0.176, 0.7718], ["O", 0.4718, 0.1088, 0.6358], ["Ca", 0.0514, 0.5759, 0.6081], ["Ca", 0.1156, 0.1071, 0.7531], ["La", 0.5304, 0.9707, 0.833], ["O", 0.2289, 0.3597, 0.7456], ["O", 0.2589, 0.6711, 0.7326], ["O", 0.0997, 0.0631, 0.7977], ["La", 0.5474, 0.3318, 0.8239], ["O", 0.7102, 0.2285, 0.6887], ["O", 0.5901, 0.3753, 0.9168], ["Ca", 0.1468, 0.8697, 0.8809], ["O", 0.4914, 0.7868, 0.6374], ["O", 0.1506, 0.1155, 0.6388], ["La", 0.7152, 0.9195, 0.6032], ["O", 0.4877, 0.4838, 0.964], ["O", 0.3597, 0.5601, 0.6848], ["O", 0.326, 0.1439, 0.9631], ["Ca", 0.6871, 0.9168, 0.7654], ["O", 0.957, 0.9921, 0.586], ["O", 0.2835, 0.668, 0.5865], ["O", 0.2763, 0.8689, 0.8432], ["O", 0.7193, 0.5695, 0.689], ["O", 0.3744, 0.6527, 0.858], ["O", 0.8471, 0.6128, 0.964], ["Ca", 0.0306, 0.6573, 0.934], ["Ca", 0.3724, 0.3083, 0.9353], ["Ca", 0.3487, 0.5323, 0.6078], ["O", 0.9654, 0.4306, 0.7498], ["Ca", 0.2763, 0.3203, 0.6671], ["O", 0.3836, 0.2115, 0.6853], ["Ca", 0.2672, 0.0054, 0.6621], ["Ca", 0.4604, 0.5141, 0.8742], ["La", 0.1757, 0.6228, 0.8411], ["Ca", 0.7046, 0.9932, 0.9409], ["Ca", 0.3587, 0.88, 0.6088]]}, "structure_after_r2scan": {"lattice_angstrom": [[9.567, 5.524, 0.0], [-9.567, 5.524, 0.0], [0.0, 0.0, 51.116]], "sites_fractional": [["Ga", 0.9875, 0.4888, 0.5496], ["Ga", 0.1728, 0.8483, 0.5508], ["Ga", 0.9927, 0.9994, 0.5508], ["Ga", 0.1799, 0.3362, 0.5502], ["Ga", 0.3205, 0.6684, 0.5514], ["Ga", 0.3334, 0.1661, 0.5425], ["Ga", 0.5047, 0.5176, 0.5512], ["Ga", 0.6636, 0.8294, 0.5403], ["Ga", 0.5124, 0.0051, 0.5506], ["Ga", 0.6577, 0.3389, 0.5504], ["Ga", 0.8475, 0.6717, 0.5504], ["Ga", 0.8375, 0.1736, 0.5498], ["N", 0.1557, 0.6693, 0.5377], ["N", 0.3459, 0.0048, 0.5357], ["N", 0.1631, 0.1625, 0.5364], ["N", 0.3358, 0.5097, 0.5372], ["N", 0.4945, 0.8304, 0.5365], ["N", 0.4941, 0.3428, 0.5363], ["N", 0.6772, 0.6691, 0.5356], ["N", 0.8296, 0.0018, 0.5356], ["N", 0.6705, 0.1762, 0.5373], ["N", 0.8265, 0.4985, 0.5361], ["N", 0.0049, 0.8419, 0.5366], ["N", 0.0095, 0.3324, 0.5366], ["Ga", 0.1642, 0.6667, 0.4994], ["Ga", 0.3346, 0.9985, 0.4977], ["Ga", 0.1642, 0.1662, 0.4979], ["Ga", 0.3336, 0.5016, 0.4991], ["Ga", 0.4961, 0.8325, 0.4978], ["Ga", 0.5014, 0.3364, 0.498], ["Ga", 0.6685, 0.6641, 0.4975], ["Ga", 0.8353, 0.0026, 0.4975], ["Ga", 0.6674, 0.1685, 0.499], ["Ga", 0.8326, 0.4998, 0.4986], ["Ga", 0.0006, 0.8342, 0.4989], ["Ga", 0.0018, 0.3337, 0.4987], ["N", 0.0, 0.5, 0.4856], ["N", 0.1667, 0.8333, 0.4856], ["N", 0.0, 0.0, 0.4856], ["N", 0.1667, 0.3333, 0.4856], ["N", 0.3333, 0.6667, 0.4856], ["N", 0.3333, 0.1667, 0.4856], ["N", 0.5, 0.5, 0.4856], ["N", 0.6667, 0.8333, 0.4856], ["N", 0.5, 0.0, 0.4856], ["N", 0.6667, 0.3333, 0.4856], ["N", 0.8333, 0.6667, 0.4856], ["N", 0.8333, 0.1667, 0.4856], ["Ga", 0.0, 0.5, 0.4473], ["Ga", 0.1667, 0.8333, 0.4473], ["Ga", 0.0, 0.0, 0.4473], ["Ga", 0.1667, 0.3333, 0.4473], ["Ga", 0.3333, 0.6667, 0.4473], ["Ga", 0.3333, 0.1667, 0.4473], ["Ga", 0.5, 0.5, 0.4473], ["Ga", 0.6667, 0.8333, 0.4473], ["Ga", 0.5, 0.0, 0.4473], ["Ga", 0.6667, 0.3333, 0.4473], ["Ga", 0.8333, 0.6667, 0.4473], ["Ga", 0.8333, 0.1667, 0.4473], ["N", 0.1667, 0.6667, 0.4348], ["N", 0.3333, 1.0, 0.4348], ["N", 0.1667, 0.1667, 0.4348], ["N", 0.3333, 0.5, 0.4348], ["N", 0.5, 0.8333, 0.4348], ["N", 0.5, 0.3333, 0.4348], ["N", 0.6667, 0.6667, 0.4348], ["N", 0.8333, 1.0, 0.4348], ["N", 0.6667, 0.1667, 0.4348], ["N", 0.8333, 0.5, 0.4348], ["N", 0.0, 0.8333, 0.4348], ["N", 1.0, 0.3333, 0.4348], ["Ga", 0.1667, 0.6667, 0.3965], ["Ga", 0.3333, 1.0, 0.3965], ["Ga", 0.1667, 0.1667, 0.3965], ["Ga", 0.3333, 0.5, 0.3965], ["Ga", 0.5, 0.8333, 0.3965], ["Ga", 0.5, 0.3333, 0.3965], ["Ga", 0.6667, 0.6667, 0.3965], ["Ga", 0.8333, 1.0, 0.3965], ["Ga", 0.6667, 0.1667, 0.3965], ["Ga", 0.8333, 0.5, 0.3965], ["Ga", 0.0, 0.8333, 0.3965], ["Ga", 1.0, 0.3333, 0.3965], ["N", 0.0, 0.5, 0.3839], ["N", 0.1667, 0.8333, 0.3839], ["N", 0.0, 0.0, 0.3839], ["N", 0.1667, 0.3333, 0.3839], ["N", 0.3333, 0.6667, 0.3839], ["N", 0.3333, 0.1667, 0.3839], ["N", 0.5, 0.5, 0.3839], ["N", 0.6667, 0.8333, 0.3839], ["N", 0.5, 0.0, 0.3839], ["N", 0.6667, 0.3333, 0.3839], ["N", 0.8333, 0.6667, 0.3839], ["N", 0.8333, 0.1667, 0.3839], ["Ga", 0.0, 0.5, 0.3457], ["Ga", 0.1667, 0.8333, 0.3457], ["Ga", 0.0, 0.0, 0.3457], ["Ga", 0.1667, 0.3333, 0.3457], ["Ga", 0.3333, 0.6667, 0.3457], ["Ga", 0.3333, 0.1667, 0.3457], ["Ga", 0.5, 0.5, 0.3457], ["Ga", 0.6667, 0.8333, 0.3457], ["Ga", 0.5, 0.0, 0.3457], ["Ga", 0.6667, 0.3333, 0.3457], ["Ga", 0.8333, 0.6667, 0.3457], ["Ga", 0.8333, 0.1667, 0.3457], ["N", 0.1667, 0.6667, 0.3331], ["N", 0.3333, 1.0, 0.3331], ["N", 0.1667, 0.1667, 0.3331], ["N", 0.3333, 0.5, 0.3331], ["N", 0.5, 0.8333, 0.3331], ["N", 0.5, 0.3333, 0.3331], ["N", 0.6667, 0.6667, 0.3331], ["N", 0.8333, 1.0, 0.3331], ["N", 0.6667, 0.1667, 0.3331], ["N", 0.8333, 0.5, 0.3331], ["N", 0.0, 0.8333, 0.3331], ["N", 1.0, 0.3333, 0.3331], ["H", 0.3333, 1.0, 0.3132], ["H", 0.1667, 0.1667, 0.3132], ["H", 0.3333, 0.5, 0.3132], ["H", 0.5, 0.8333, 0.3132], ["H", 0.6667, 0.6667, 0.3132], ["H", 0.6667, 0.1667, 0.3132], ["H", 0.8333, 0.5, 0.3132], ["H", 0.0, 0.8333, 0.3132], ["H", 1.0, 0.3333, 0.3132], ["Ga", 0.0146, 0.4945, 0.0008], ["Ga", 0.1671, 0.833, 0.9978], ["Ga", 0.9968, 0.9989, 0.0051], ["Ga", 0.165, 0.3475, 0.0012], ["Ga", 0.3188, 0.6505, 0.0006], ["Ga", 0.3352, 0.1638, 0.9976], ["Ga", 0.5021, 0.4994, 0.9987], ["Ga", 0.6679, 0.8271, 0.9973], ["Ga", 0.4953, 0.9938, 0.9973], ["Ga", 0.6679, 0.3302, 0.0075], ["Ga", 0.835, 0.6556, 0.9969], ["Ga", 0.8308, 0.171, 0.999], ["N", 0.1657, 0.6689, 0.0136], ["N", 0.3321, 0.9981, 0.0121], ["N", 0.1664, 0.1718, 0.0103], ["N", 0.3383, 0.4981, 0.0138], ["N", 0.495, 0.8229, 0.0101], ["N", 0.5003, 0.332, 0.0126], ["N", 0.6723, 0.6633, 0.0116], ["N", 0.8298, 0.0011, 0.0119], ["N", 0.6613, 0.1593, 0.0132], ["N", 0.8422, 0.4949, 0.0125], ["N", 0.9969, 0.8303, 0.0114], ["N", 0.9939, 0.3245, 0.0151], ["Ga", 0.1672, 0.6679, 0.0511], ["Ga", 0.3336, 0.9994, 0.0498], ["Ga", 0.1682, 0.169, 0.0504], ["Ga", 0.3348, 0.5006, 0.0513], ["Ga", 0.4992, 0.8318, 0.0493], ["Ga", 0.4979, 0.3335, 0.051], ["Ga", 0.6677, 0.6666, 0.0496], ["Ga", 0.8311, 0.0001, 0.0506], ["Ga", 0.6657, 0.1633, 0.0513], ["Ga", 0.8366, 0.5017, 0.0511], ["Ga", 0.9998, 0.831, 0.0503], ["Ga", 0.9988, 0.332, 0.052], ["N", 0.0, 0.5, 0.0633], ["N", 0.1667, 0.8333, 0.0633], ["N", 0.0, 0.0, 0.0633], ["N", 0.1667, 0.3333, 0.0633], ["N", 0.3333, 0.6667, 0.0633], ["N", 0.3333, 0.1667, 0.0633], ["N", 0.5, 0.5, 0.0633], ["N", 0.6667, 0.8333, 0.0633], ["N", 0.5, 0.0, 0.0633], ["N", 0.6667, 0.3333, 0.0633], ["N", 0.8333, 0.6667, 0.0633], ["N", 0.8333, 0.1667, 0.0633], ["Ga", 0.0, 0.5, 0.1016], ["Ga", 0.1667, 0.8333, 0.1016], ["Ga", 0.0, 0.0, 0.1016], ["Ga", 0.1667, 0.3333, 0.1016], ["Ga", 0.3333, 0.6667, 0.1016], ["Ga", 0.3333, 0.1667, 0.1016], ["Ga", 0.5, 0.5, 0.1016], ["Ga", 0.6667, 0.8333, 0.1016], ["Ga", 0.5, 0.0, 0.1016], ["Ga", 0.6667, 0.3333, 0.1016], ["Ga", 0.8333, 0.6667, 0.1016], ["Ga", 0.8333, 0.1667, 0.1016], ["N", 0.1667, 0.6667, 0.1141], ["N", 0.3333, 1.0, 0.1141], ["N", 0.1667, 0.1667, 0.1141], ["N", 0.3333, 0.5, 0.1141], ["N", 0.5, 0.8333, 0.1141], ["N", 0.5, 0.3333, 0.1141], ["N", 0.6667, 0.6667, 0.1141], ["N", 0.8333, 1.0, 0.1141], ["N", 0.6667, 0.1667, 0.1141], ["N", 0.8333, 0.5, 0.1141], ["N", 0.0, 0.8333, 0.1141], ["N", 1.0, 0.3333, 0.1141], ["Ga", 0.1667, 0.6667, 0.1524], ["Ga", 0.3333, 1.0, 0.1524], ["Ga", 0.1667, 0.1667, 0.1524], ["Ga", 0.3333, 0.5, 0.1524], ["Ga", 0.5, 0.8333, 0.1524], ["Ga", 0.5, 0.3333, 0.1524], ["Ga", 0.6667, 0.6667, 0.1524], ["Ga", 0.8333, 1.0, 0.1524], ["Ga", 0.6667, 0.1667, 0.1524], ["Ga", 0.8333, 0.5, 0.1524], ["Ga", 0.0, 0.8333, 0.1524], ["Ga", 1.0, 0.3333, 0.1524], ["N", 0.0, 0.5, 0.1649], ["N", 0.1667, 0.8333, 0.1649], ["N", 0.0, 0.0, 0.1649], ["N", 0.1667, 0.3333, 0.1649], ["N", 0.3333, 0.6667, 0.1649], ["N", 0.3333, 0.1667, 0.1649], ["N", 0.5, 0.5, 0.1649], ["N", 0.6667, 0.8333, 0.1649], ["N", 0.5, 0.0, 0.1649], ["N", 0.6667, 0.3333, 0.1649], ["N", 0.8333, 0.6667, 0.1649], ["N", 0.8333, 0.1667, 0.1649], ["Ga", 0.0, 0.5, 0.2032], ["Ga", 0.1667, 0.8333, 0.2032], ["Ga", 0.0, 0.0, 0.2032], ["Ga", 0.1667, 0.3333, 0.2032], ["Ga", 0.3333, 0.6667, 0.2032], ["Ga", 0.3333, 0.1667, 0.2032], ["Ga", 0.5, 0.5, 0.2032], ["Ga", 0.6667, 0.8333, 0.2032], ["Ga", 0.5, 0.0, 0.2032], ["Ga", 0.6667, 0.3333, 0.2032], ["Ga", 0.8333, 0.6667, 0.2032], ["Ga", 0.8333, 0.1667, 0.2032], ["N", 0.1667, 0.6667, 0.2158], ["N", 0.3333, 1.0, 0.2158], ["N", 0.1667, 0.1667, 0.2158], ["N", 0.3333, 0.5, 0.2158], ["N", 0.5, 0.8333, 0.2158], ["N", 0.5, 0.3333, 0.2158], ["N", 0.6667, 0.6667, 0.2158], ["N", 0.8333, 1.0, 0.2158], ["N", 0.6667, 0.1667, 0.2158], ["N", 0.8333, 0.5, 0.2158], ["N", 0.0, 0.8333, 0.2158], ["N", 1.0, 0.3333, 0.2158], ["H", 0.3333, 1.0, 0.2357], ["H", 0.1667, 0.1667, 0.2357], ["H", 0.3333, 0.5, 0.2357], ["H", 0.5, 0.8333, 0.2357], ["H", 0.6667, 0.6667, 0.2357], ["H", 0.6667, 0.1667, 0.2357], ["H", 0.8333, 0.5, 0.2357], ["H", 0.0, 0.8333, 0.2357], ["H", 1.0, 0.3333, 0.2357], ["O", 0.5939, 0.3258, 0.5849], ["La", 0.1487, 0.8113, 0.7219], ["O", 0.4696, 0.4372, 0.6377], ["Ca", 0.9209, 0.6672, 0.6622], ["O", 0.5911, 0.7367, 0.9033], ["O", 0.7546, 0.4019, 0.7974], ["Ca", 0.0252, 0.8731, 0.6087], ["Ca", 0.704, 0.319, 0.939], ["O", 0.1383, 0.7773, 0.6378], ["Ca", 0.3726, 0.2286, 0.6093], ["La", 0.574, 0.6653, 0.6625], ["O", 0.9552, 0.4966, 0.8529], ["Ca", 0.4953, 0.2267, 0.8859], ["Ca", 0.7977, 0.1175, 0.7137], ["O", 0.5169, 0.0098, 0.9626], ["La", 0.9372, 0.0178, 0.6645], ["O", 0.3539, 0.3321, 0.8533], ["Ca", 0.3301, 0.986, 0.9384], ["La", 0.9008, 0.0089, 0.8282], ["Ca", 0.7209, 0.2454, 0.6049], ["O", 0.8305, 0.1433, 0.5847], ["La", 0.8883, 0.3318, 0.8213], ["O", 0.3632, 0.9098, 0.6903], ["Ca", 0.5778, 0.0125, 0.6618], ["O", 0.7289, 0.0751, 0.8019], ["Ca", 0.0312, 0.3414, 0.9365], ["O", 0.8968, 0.4185, 0.9156], ["O", 0.003, 0.9722, 0.8631], ["O", 0.5433, 0.5953, 0.5843], ["La", 0.8111, 0.2134, 0.8832], ["O", 0.9237, 0.4163, 0.5819], ["Ca", 0.9156, 0.5942, 0.7778], ["La", 0.8058, 0.452, 0.7168], ["Ca", 0.1462, 0.4547, 0.7104], ["O", 0.6101, 0.126, 0.9096], ["O", 0.8892, 0.7303, 0.9058], ["O", 0.6916, 0.8983, 0.6894], ["O", 0.5478, 0.9912, 0.5853], ["O", 0.2141, 0.3625, 0.9146], ["O", 0.1379, 0.7171, 0.7918], ["La", 0.4673, 0.4581, 0.7496], ["O", 0.2321, 0.3267, 0.5846], ["O", 0.6417, 0.229, 0.8522], ["O", 0.9069, 0.6808, 0.7394], ["O", 0.012, 0.2369, 0.6874], ["Ca", 0.8093, 0.5377, 0.8802], ["Ca", 0.4544, 0.1278, 0.7177], ["Ca", 0.2226, 0.314, 0.8165], ["O", 0.0184, 0.5511, 0.6876], ["La", 0.6787, 0.6471, 0.9359], ["O", 0.24, 0.012, 0.7453], ["Ca", 0.4729, 0.8083, 0.7168], ["O", 0.0083, 0.2233, 0.8447], ["Ca", 0.9199, 0.3464, 0.6601], ["O", 0.1521, 0.4827, 0.9761], ["O", 0.588, 0.7141, 0.7446], ["O", 0.8791, 0.0052, 0.7414], ["O", 0.6627, 0.5491, 0.8514], ["O", 0.2821, 0.1134, 0.9021], ["O", 0.8008, 0.7976, 0.6371], ["O", 0.4676, 0.1175, 0.8028], ["Ca", 0.2368, 0.9706, 0.7975], ["Ca", 0.6895, 0.539, 0.6073], ["O", 0.4294, 0.4235, 0.792], ["O", 0.2366, 0.8027, 0.9065], ["Ca", 0.8175, 0.8923, 0.8902], ["O", 0.803, 0.4488, 0.6367], ["O", 0.0137, 0.8756, 0.6884], ["O", 0.7205, 0.994, 0.8592], ["O", 0.5913, 0.3342, 0.7409], ["Ca", 0.2421, 0.6686, 0.6621], ["La", 0.8, 0.7896, 0.7198], ["Ca", 0.034, 0.2257, 0.6076], ["O", 0.897, 0.1126, 0.9107], ["Ca", 0.436, 0.8096, 0.8943], ["O", 0.6012, 0.0308, 0.74], ["O", 0.1303, 0.4586, 0.8105], ["O", 0.2134, 0.9298, 0.5837], ["La", 0.1859, 0.5474, 0.769], ["O", 0.8018, 0.1005, 0.6377], ["O", 0.7087, 0.8434, 0.9628], ["Ca", 0.5824, 0.3276, 0.6622], ["O", 0.1293, 0.4538, 0.6343], ["O", 0.8387, 0.2208, 0.9647], ["La", 0.1525, 0.2097, 0.882], ["O", 0.1618, 0.8156, 0.9633], ["O", 0.8863, 0.6758, 0.5855], ["Ca", 0.6291, 0.2004, 0.7722], ["O", 0.4647, 0.113, 0.636], ["Ca", 0.0468, 0.5779, 0.6089], ["Ca", 0.111, 0.1252, 0.7536], ["La", 0.5343, 0.0037, 0.8337], ["O", 0.2276, 0.3725, 0.7451], ["O", 0.2568, 0.6812, 0.7316], ["O", 0.1002, 0.0886, 0.7982], ["La", 0.5573, 0.3676, 0.823], ["O", 0.705, 0.2376, 0.6887], ["O", 0.5937, 0.4114, 0.9136], ["Ca", 0.1545, 0.9046, 0.8797], ["O", 0.4854, 0.793, 0.6378], ["O", 0.1453, 0.1209, 0.6385], ["La", 0.712, 0.924, 0.6042], ["O", 0.4897, 0.4994, 0.9638], ["O", 0.3531, 0.5629, 0.6843], ["O", 0.3396, 0.1639, 0.963], ["Ca", 0.6884, 0.9346, 0.7664], ["O", 0.9539, 0.9936, 0.5858], ["O", 0.2815, 0.6707, 0.5864], ["O", 0.2789, 0.9047, 0.842], ["O", 0.7159, 0.5807, 0.6893], ["O", 0.3943, 0.7066, 0.8551], ["O", 0.8304, 0.5991, 0.9631], ["Ca", 0.0254, 0.672, 0.9315], ["Ca", 0.3717, 0.326, 0.9349], ["Ca", 0.3453, 0.5351, 0.6081], ["O", 0.9634, 0.4465, 0.7501], ["Ca", 0.2704, 0.3265, 0.6671], ["O", 0.3771, 0.2171, 0.6855], ["Ca", 0.261, 0.0096, 0.6628], ["Ca", 0.4896, 0.569, 0.8687], ["La", 0.1847, 0.6612, 0.8386], ["Ca", 0.701, 0.0194, 0.9413], ["Ca", 0.3551, 0.883, 0.6091]]}, "definitions": "The barrier for holes is the channel's valence edge less the insulator's, and that for electrons is the insulator's conduction edge less the channel's. By our own rule, the glass's valence edge passes over one filled level for every 20 anions, which in oxides usually puts it 0.2 to 0.7 eV under the highest, and with nitrogen can put it further. Its conduction edge passes over up to as many empty levels that are spread over fewer than ten atoms.", "run_times": ["r²SCAN and HSE06 on the channel's crystal (4 atoms): 11 s on 16 vCPUs (Intel Xeon).", "melt, quench and vibrations of the glass with PET-MAD, 6 runs (101 atoms): 1,682 to 1,901 s each on 4 vCPUs (AMD EPYC).", "r²SCAN relaxation of the glass in the DFT code, 6 runs (101 atoms): 127 to 411 s each on 16 vCPUs (AMD EPYC, Intel Xeon).", "levels of the glass in the DFT code, once with HSE06 and twice with dielectric-dependent PBE0, 6 runs (101 atoms): 355 to 409 s each on 16 vCPUs (AMD EPYC).", "melt and quench of the insulator on the channel with PET-MAD, 10 runs (291 atoms): 1,106 to 3,880 s each on 16 vCPUs (AMD EPYC).", "r²SCAN relaxation of the stack in the DFT code, 10 runs (381 atoms): 609 to 1,574 s each on 16 vCPUs (AMD EPYC, Intel Xeon)."]}